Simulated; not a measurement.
{"formula": "BaLa2O4", "space_group": "Cmcm", "property": "effective masses", "method": {"name": "r²SCAN without spin–orbit coupling or phonons, as the bare bands' conductivity masses, averaged over each edge's carriers at 300 K", "program": "The DFT code and BoltzTraP2 26.3.1", "known_error": "In our tests against HSE06 with spin–orbit coupling, r²SCAN's mean masses were 8% off for the electrons of 12 semiconductors and 13% off for the holes of nine, which were mostly too light."}, "notes": ["A carrier's mass is the harmonic mean over directions.", "The distance to the next band is the least at one k-point, among the states within 0.1 eV of the edge.", "Coordinates of k are in the reciprocal axes of the conventional cell.", "The remaining notes are on the crystal's structure and ground state.", "The gap in r²SCAN is typically 20 to 30% too narrow, by our tests."], "caution": "The crystal's structure or ground state is in some doubt; see the notes after the results.", "structure": {"cell": {"a": 3.632, "b": 12.032, "c": 11.789}, "sites": [["Ba", "4c", 0, 0.1131, 0.25], ["La", "8f", 0, 0.3674, 0.0729], ["O", "4a", 0, 0, 0], ["O", "4c", 0, 0.4585, 0.25], ["O", "8f", 0, 0.2628, 0.6053]], "relaxed_in": "r²SCAN", "starting_structure": "a calculated one from the Alexandria database"}, "values": {"electron_mass_mₑ": 0.76, "electron_masses_by_direction_mₑ": {"along a": 0.57, "along b": 0.74, "along c": 1.2}, "electron_density_of_states_mass_mₑ": 0.79, "effective_density_of_conduction_states_at_300_K_per_cm3": 1.8e+19, "conduction_bottom_at": "zone-boundary point k = (0, 1, 0)", "distance_to_the_next_conduction_band_eV": 0.29, "hole_mass_mₑ": 2.0, "hole_masses_by_direction_mₑ": {"along c": 0.75, "along b": 11, "along a": 12}, "hole_density_of_states_mass_mₑ": 4.4, "effective_density_of_valence_states_at_300_K_per_cm3": 2.3e+20, "valence_top_at": "Γ", "distance_to_the_next_valence_band_eV": 0.08}, "ground_state": {"method": "r²SCAN", "program": "dft", "energy_above_hull_meV_per_atom": 40, "magnetic_order": "none"}, "notes_on_the_results": {"notes": ["The remaining notes are on the crystal's structure and ground state.", "The crystal lies 40 meV per atom above another structure of this formula, one from the Materials Project in space group Pnma."]}, "run_times": {"this_property": ["r²SCAN single point with band energies, 3 runs (14 atoms, 48 k-points): from 12 s (bands at 1 k-point) to 31 s (bands at 50 k-points) on 4 vCPUs (AMD EPYC), summing to 62 s.", "r²SCAN single point with band energies, 4 runs (14 atoms, 48 k-points): from 13 s (bands at 320 k-points) to 24 s (bands at 271 k-points) on 16 vCPUs (AMD EPYC), summing to 77 s.", "BoltzTraP2, band interpolation and Boltzmann transport (14 atoms, 10 bands, 552 irreducible k-points): 17 s on 4 vCPUs (Intel Xeon).", "Together these used 26 vCPU-minutes."]}}